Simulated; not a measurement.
{"formula": "CaC2O4", "space_group": "Pmna", "property": "surface energy and band edges", "of": {"face": "(3 0 1)", "termination": "CaCO2, with CO2 at 0.27 Å beneath it as cut"}, "method": {"name": "r²SCAN on a slab, with HSE06 for the band edges that are marked so", "program": "dft", "known_error": "In our tests on ten faces, ionisation energies were on average 0.4 eV off in HSE06 and 0.8 in r²SCAN, and up to 1.1 and 1.7 too low (MgO), and seven faces' affinities 0.3 and 0.4 eV off on average, and up to 0.9 and 1.2; the surface energy is untested."}, "notes": ["The band edges given are the crystal's own.", "Broken C–C bonds may be left dangling, and a face that rebonds can have a far lower energy and other band edges.", "The surface stress is rough: in our test on one face of a metal, it went from 0.8 to 1.9 N/m with the mesh and the thickness.", "The cut breaks 6.5 Ca–O (2.41 to 2.45 Å) and 1.1 C–C (1.56 Å) bonds per nm², for the two new faces together.", "The slab is bare and stoichiometric. A learned potential (PET-OMat) chose its cut and starting positions, from which r²SCAN relaxed it, with its middle held. A reconstruction may have been missed.", "The remaining notes are on the crystal's structure and ground state.", "The gap in r²SCAN is typically 20 to 30% too narrow, by our tests."], "caution": "Some of these results are doubtful; see the notes after them.", "structure": {"cell": {"a": 7.375, "b": 6.198, "c": 9.56}, "sites": [["Ca", "4h", 0, 0.0911, 0.1797], ["C", "4e", 0.3943, 0, 0], ["C", "4h", 0, 0.4335, 0.9307], ["O", "4h", 0, 0.2311, 0.9459], ["O", "4h", 0, 0.4667, 0.182], ["O", "8i", 0.1815, 0.0502, 0.3872]], "relaxed_in": "r²SCAN", "starting_structure": "a calculated one from the Materials Project", "slab": {"atoms": 224, "thickness_A": 19.0, "surface_cell": {"a": 6.2, "b": 29.61, "gamma": 90.0}}}, "values": {"surface_energy_J_per_m2": 0.71, "ionisation_energy_eV": 6.87, "electron_affinity_eV": 3.28, "ionisation_energy_hse06_eV": 7.76, "electron_affinity_hse06_eV": 2.83, "work_function_eV": 4.18, "gap_at_face_eV": 0.0, "tensile_surface_stress_averaged_over_directions_N_per_m": 0.4, "outer_atoms_move_out_from_slab_middle_A": {"O": {"least": -0.05, "greatest": 0.29}, "Ca": -0.11, "C": -0.09}}, "ground_state": {"method": "r²SCAN", "program": "dft", "energy_above_hull_meV_per_atom": 70, "magnetic_order": "none"}, "notes_on_the_results": {"notes": ["The face has states of its own at the Fermi level. Moments or a larger reconstruction could open a gap and lower the energy.", "HSE06 was run on a mesh that is coarse for a slab with no gap, so its band edges are less sure.", "The remaining notes are on the crystal's structure and ground state.", "The crystal's relaxation began in space group P2/m with 28 atoms in the primitive cell, and ended within 0.03 Å of the higher symmetry of space group Pmna.", "Learned potentials relaxed some other structures of this formula and put them higher, and DFT didn't calculate them, so one may still be lower."]}, "run_times": {"this_property": ["The learned potential PET-OMat, first guess at the structure, which DFT may not use (28 atoms): 14 s on 4 vCPUs (AMD EPYC).", "The learned potential PET-OMat, screening and relaxations of candidate slabs, 4 runs: from 12 s (at most 128 atoms) to 15 min (at most 128 atoms, 12 faces) on 16 vCPUs, summing to 22 min.", "r²SCAN relaxation in a fixed cell, 7 runs (cell with vacuum): from 30 s (56 atoms, 6 k-points, 5 steps) to 8.6 min (224 atoms, 12 k-points, 7 steps) on 16 vCPUs (AMD EPYC), summing to 19 min.", "r²SCAN single point, 9 runs: from 8 s (28 atoms, 48 k-points) to 6.3 min (224 atoms, 18 k-points, cell with vacuum) on 16 vCPUs (AMD EPYC), summing to 15 min.", "r²SCAN single point, 3 runs: from 12 s (28 atoms, 36 k-points) to 47 s (56 atoms, 4 k-points, cell with vacuum) on 4 vCPUs (AMD EPYC), summing to 1.7 min.", "r²SCAN single point with band energies, 2 runs (84 atoms, 12 k-points, cell with vacuum): 68 s (bands at 16 k-points) and 80 s (bands at 17 k-points) on 16 vCPUs (AMD EPYC).", "r²SCAN single point with band energies, 2 runs (28 atoms, bands at 1 k-point): 10 s (12 k-points) and 16 s (24 k-points) on 4 vCPUs (AMD EPYC).", "HSE06 single point with band energies (28 atoms, 12 k-points, bands at 1 k-point): 18 s on 16 vCPUs (AMD EPYC).", "HSE06 single point, 2 runs (56 atoms, 4 k-points, cell with vacuum): 12 to 13 min each on 16 vCPUs (AMD EPYC).", "HSE06 single point (140 atoms, 4 k-points, cell with vacuum): 14 min on 16 vCPUs (AMD EPYC).", "Together these used 27 vCPU-hours.", "These runs were for 3 cuts of its faces together."]}}